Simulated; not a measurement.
{"formula": "Ag2HgSnBr6", "space_group": "R3", "property": "electric field gradients and quadrupole couplings", "method": {"name": "r²SCAN+rVV10", "program": "dft", "known_error": "These runs use's own PAW data, which differ from the ground state's."}, "notes": ["The gradients are for atoms at rest. Vzz is the tensor's principal value of largest size. A coupling is the size of eQVzz/h, for the isotope's tabulated quadrupole moment Q (Stone, IAEA, INDC(NDS)-0833, 2021). A site's number counts its element's sites in the structure's order.", "Spin–orbit coupling is left out, which can move the gradients at and beside Hg and Sn. In our tests it moved some heavy elements' by next to nothing, and Bi's in Bi₂Se₃ by over half.", "We haven't compared a gradient at Hg with measurement, so the known error doesn't cover it.", "The remaining notes are on the crystal's structure and ground state.", "r²SCAN+rVV10 puts Cu's and Ag's filled d levels too high, so such a compound's gap is typically 1 to 2 eV too narrow, and can close."], "caution": "Some of these results are doubtful; see the notes after them.", "structure": {"cell": {"a": 7.136, "c": 19.735}, "sites": [["Ag", "3a", 0, 0, 0], ["Ag", "3a", 0, 0, 0.4969], ["Hg", "3a", 0, 0, 0.6895], ["Sn", "3a", 0, 0, 0.1886], ["Br", "9b", 0.0027, 0.3268, 0.0899], ["Br", "9b", 0.0113, 0.6958, 0.5943]], "relaxed_in": "r²SCAN+rVV10", "starting_structure": "a calculated one from the Alexandria database"}, "values": {"sites": {"Ag1": {"Vzz_1e21_V_per_m2": 1.09, "asymmetry": 0.0}, "Ag2": {"Vzz_1e21_V_per_m2": -0.37, "asymmetry": 0.0}, "Hg": {"Vzz_1e21_V_per_m2": 2.91, "asymmetry": 0.0, "Vzz_axis": "along c", "isotope": "201Hg", "quadrupole_coupling_size_MHz": 27.2, "highest_NQR_line_MHz": 13.6}, "Sn": {"Vzz_1e21_V_per_m2": 1.43, "asymmetry": 0.0}, "Br1": {"Vzz_1e21_V_per_m2": 20.9, "asymmetry": 0.76, "isotope": "79Br", "quadrupole_coupling_size_MHz": 156, "highest_NQR_line_MHz": 85.1}, "Br2": {"Vzz_1e21_V_per_m2": 15.3, "asymmetry": 0.94, "isotope": "79Br", "quadrupole_coupling_size_MHz": 114, "highest_NQR_line_MHz": 64.9}}}, "ground_state": {"method": "r²SCAN+rVV10", "program": "dft", "energy_above_hull_meV_per_atom": 46, "magnetic_order": "none"}, "notes_on_the_results": {"notes": ["Where the asymmetry is near 1, Vzz's sign and axis say little."]}, "run_times": {"this_property": ["r²SCAN+rVV10 single point with electric field gradients (10 atoms, 162 k-points): 30 s on 4 vCPUs (Intel Xeon)."]}}